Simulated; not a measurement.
{"formula": "BiCuIn4Se8", "space_group": "R3m", "property": "relaxed structure and formation energy", "method": {"name": "r²SCAN+rVV10", "program": "dft"}, "notes": ["A learned potential took the relaxation's first steps, and DFT finished it. No distortion of lower symmetry was looked for, except any that an order of spins or orbitals brings, so the crystal may be unstable against one.", "The values with spin–orbit coupling rest on a further run, with no atom moved. All the others leave it out. In our tests on four compounds of Pb, formation energies lay 0.12 eV per atom below measured enthalpies on average without the coupling, and 0.03 below with it.", "The hull is built from a list of measured and predicted phases of these elements, in the same method. Most of those were relaxed by a learned potential and then loosely by DFT, which in a few left the potential's cell as it was.", "In our tests the cohesive energies of 22 transition metals missed by 0.4 eV per atom on average, and a compound carries its elements' errors in proportion.", "Without spin–orbit coupling, which lowers free atoms of Tl, Pb, Bi and Po, the cohesive energy is too high.", "A label such as In1 counts that element's sites, in the structure's order.", "Our list of phases has no other structure of this formula, so none was compared.", "r²SCAN+rVV10 puts Cu's and Ag's filled d levels too high, so such a compound's gap is typically 0.6 to 1.1 eV too narrow, and can close."], "caution": "Some of these results are doubtful; see the notes after them.", "structure": {"cell": {"a": 8.031, "c": 19.587}, "sites": [["Bi", "3a", 0, 0, 0], ["Cu", "3a", 0, 0, 0.3696], ["In", "3a", 0, 0, 0.6199], ["In", "9b", 0.1759, 0.8241, 0.8259], ["Se", "3a", 0, 0, 0.243], ["Se", "3a", 0, 0, 0.7543], ["Se", "9b", 0.1695, 0.8305, 0.0824], ["Se", "9b", 0.1732, 0.8268, 0.5702]], "relaxed_in": "r²SCAN+rVV10", "before_relaxation": {"source": "a calculated one from the Alexandria database", "space_group": "R3m", "cell": {"a": 8.166, "c": 19.867}, "sites": [["Bi", "3a", 0, 0, 0], ["Cu", "3a", 0, 0, 0.3693], ["In", "3a", 0, 0, 0.6193], ["In", "9b", 0.1762, 0.8238, 0.8255], ["Se", "3a", 0, 0, 0.2423], ["Se", "3a", 0, 0, 0.7547], ["Se", "9b", 0.1691, 0.8309, 0.0821], ["Se", "9b", 0.1742, 0.8258, 0.5703]]}}, "values": {"formation_energy_eV_per_atom": -0.563, "energy_above_hull_meV_per_atom": 32, "cohesive_energy_eV_per_atom": 3.34, "band_gap_eV": 0.0, "states_at_fermi_level_per_eV_per_atom": 0.03, "unenhanced_sommerfeld_coefficient_mJ_per_K2_per_mol_of_atoms": 0.06, "density_g_per_cm3": 6.21, "volume_Å3_per_atom": 26.05, "magnetic_order": "none", "formation_energy_with_spin_orbit_eV_per_atom": -0.541, "band_gap_with_spin_orbit_eV": 0.0, "states_at_fermi_level_with_spin_orbit_per_eV_per_atom": 0.03, "dimensions_of_bonding": 3, "is_polar": true, "nearest_neighbours_Å": {"Cu–Se": 2.45, "In–Se": 2.6, "Bi–Se": 2.86}, "neighbours": {"Bi": "6 Se (3 at 2.86 and 3 at 2.92 Å) [BiSe₆ octahedron, angles 83 to 93°]", "Cu": "4 Se (3 at 2.45 and 1 at 2.48 Å) [CuSe₄ tetrahedron]", "In1": "4 Se (3 at 2.60 and 1 at 2.63 Å) [InSe₄ tetrahedron]", "In2": "6 Se at 2.73 to 2.82 Å [InSe₆ octahedron, angles 82 to 97°]", "Se1": "1 Cu at 2.48 Å and 3 In at 2.74 Å", "Se2": "4 In (1 at 2.63 and 3 at 2.82 Å)", "Se3": "1 Cu at 2.45 Å, 2 In at 2.73 Å and 1 Bi at 2.86 Å", "Se4": "3 In (1 at 2.60 and 2 at 2.79 Å) and 1 Bi at 2.92 Å"}, "shortest_distances_of_other_pairs_Å": {"In–In": 3.79, "Bi–In": 3.81}, "lowest_mixture_of_other_formulas": [{"formula": "CuIn5Se8", "space_group": "C2", "share_of_atoms": 0.75, "formation_energy_eV_per_atom": -0.638, "structure_is_by_analogy": true}, {"formula": "Bi2Se3", "space_group": "R-3m", "share_of_atoms": 0.179, "formation_energy_eV_per_atom": -0.439, "structure_is_from": "the Materials Project"}, {"formula": "CuInSe2", "space_group": "I-42d", "share_of_atoms": 0.071, "formation_energy_eV_per_atom": -0.537, "structure_is_from": "the Materials Project"}], "energy_above_that_mixture_meV_per_atom": 32}, "notes_on_the_results": {"notes": ["The states at the Fermi level are averaged over about 0.1 eV. Its bands overlap so little that this average may be what gives it most of them, so they and the Sommerfeld coefficient are only rough.", "Through its 6 Se, Bi shares edges with 6 In, and corners with 3 Cu and 3 In. Through its 4 Se, Cu shares corners with 3 Bi and 9 In. Through its 4 Se, In1 shares corners with 3 Bi and 9 In (In–Se–In 120 to 122°). Through its 6 Se, In2 shares edges with 2 Bi and 4 In, and corners with 3 Cu and 3 In (In–Se–In 120 to 122°).", "The formation energy is relative to rhombohedral Bi, fcc Cu, fcc In and trigonal Se.", "No lower state came from starting with parallel spins.", "Any gap is under 0.05 eV, as the valence and conduction bands touch or nearly do.", "With spin–orbit coupling any gap is at most 0.02 eV."], "on_the_method": {"known_error": "On compounds with a large volume per atom in our tests, it missed measured formation enthalpies by 0.06 eV per atom and volumes by 1.7% on average. Its competing phases and elements may have used any of our builds. Put on one zero, their energies agreed within 0.13 meV per atom in nine of ten, but about one magnetic run in fifty ended in another state."}}, "run_times": {"relaxation_and_ground_state": ["The learned potential PET-MAD, first guess at the structure, which DFT may not use (14 atoms): 14 s on 4 vCPUs (AMD EPYC).", "r²SCAN+rVV10 single point, 2 runs (14 atoms): 17 s (108 k-points, light settings) and 24 s (3×3×3 k-mesh, spin-polarised) on 4 vCPUs (AMD EPYC).", "r²SCAN+rVV10 single point, 3 runs (14 atoms): from 10 s (108 k-points, spin-polarised, light settings) to 15 s (6×6×6 k-mesh) on 16 vCPUs (AMD EPYC), summing to 40 s.", "r²SCAN+rVV10 relaxation, 2 runs (14 atoms): 12 s (5×5×5 k-mesh, 2 steps) and 20 s (4×4×4 k-mesh, 7 steps) on 16 vCPUs (AMD EPYC).", "r²SCAN+rVV10 single point with band energies, 4 runs (14 atoms, 5×5×5 k-mesh): from 13 s (bands at 22 k-points) to 34 s (bands at 251 k-points) on 16 vCPUs (AMD EPYC), summing to 86 s.", "r²SCAN+rVV10 single point with density of states (14 atoms, 4×4×4 k-mesh, 8×8×8 k-mesh for the density of states): 28 s on 16 vCPUs (AMD EPYC).", "r²SCAN+rVV10+SOC single point with density of states (14 atoms, 4×4×4 k-mesh, 8×8×8 k-mesh for the density of states): 3.7 min on 16 vCPUs (AMD EPYC).", "r²SCAN+rVV10+SOC single point with band energies (14 atoms, 4×4×4 k-mesh, bands at 13 k-points): 32 s on 16 vCPUs (AMD EPYC).", "Together these used 2.0 vCPU-hours."]}}